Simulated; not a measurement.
{"formula": "La4GeBi", "space_group": "P2_1/m", "property": "altermagnetism and spin splitting", "method": {"name": "r²SCAN", "program": "dft", "known_error": "Its classing of a given order agreed with a second analysis for all 137 antiferromagnets in our tests, so it is as sure as the calculated order and structure."}, "notes": ["The values leave out spin–orbit coupling.", "The remaining notes are on the crystal's structure and ground state.", "r²SCAN can give a metal moments that are too large, or that the real one lacks, and can choose the wrong order."], "caution": "The crystal's structure or ground state is in some doubt; see the notes after the results.", "structure": {"cell": {"a": 6.15, "b": 7.019, "c": 9.194, "beta": 103.07}, "sites": [["La", "2e", 0.1554, 0.25, 0.0453], ["La", "2e", 0.7937, 0.25, 0.6436], ["La", "4f", 0.3173, 0.5283, 0.7456], ["Ge", "2e", 0.6456, 0.25, 0.9481], ["Bi", "2e", 0.2251, 0.25, 0.4191]], "relaxed_in": "r²SCAN", "starting_structure": "a calculated one from the Alexandria database"}, "values": {"is_altermagnet": false, "largest_spin_moment_within_a_sphere_μB": 0.25, "best_other_order_less_best_altermagnet_meV_per_magnetic_atom": -27}, "ground_state": {"method": "r²SCAN", "program": "dft", "energy_above_hull_meV_per_atom": 93, "magnetic_order": "antiferromagnetic"}, "notes_on_the_results": {"notes": ["In the calculated order, spins are opposed in all of the La2–La2 pairs at 5.29 Å and in all at 5.36 Å. An element's sites are numbered as they come in the structure. The real crystal's pattern can be another.", "It isn't an altermagnet, since an inversion takes one spin's atoms to the other's, which makes the two spins' bands the same at every k-point. Of the orders that were searched, the best altermagnet lies 27 meV per magnetic atom higher. That compares the best order of each sort on the structure and k-points of the search's rougher runs, and so leaves out what each gains by relaxing.", "The remaining notes are on the crystal's structure and ground state.", "Started from a learned potential's guess instead, DFT relaxes the crystal into another form, with space group P2_1/m and 33.74 Å³ per atom, which is 24 meV per atom lower, and which the energy above the hull doesn't count.", "Against the structure on which the magnetic orders were first compared, the lowest one's relaxation strains the crystal by up to 1.6% and shifts atoms by up to 0.07 Å."]}}